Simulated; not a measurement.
{"formula": "K2FeF5", "space_group": "C2/m", "property": "altermagnetism and spin splitting", "method": {"name": "r²SCAN+U (U = 2.5 eV on Fe)", "program": "dft", "known_error": "Its classing of a given order agreed with a second analysis for all 137 antiferromagnets in our tests, so it is as sure as the calculated order and structure."}, "notes": ["The remaining notes are on the crystal's structure and ground state.", "In our tests on five chlorides and bromides, the gap in r²SCAN with a U was up to 1.5 eV too narrow. We have tested no fluoride, whose gap may be several eV too narrow.", "r²SCAN+U can choose the wrong magnetic order, or give one to a crystal that really has none."], "structure": {"cell": {"a": 13.051, "b": 5.716, "c": 7.259, "beta": 118.4}, "sites": [["K", "4i", 0.0276, 0, 0.7542], ["K", "4i", 0.3329, 0, 0.7282], ["Fe", "4i", 0.313, 0, 0.2224], ["F", "4e", 0.25, 0.25, 0], ["F", "4i", 0.1576, 0, 0.1937], ["F", "4i", 0.4438, 0, 0.1708], ["F", "8j", 0.1357, 0.2579, 0.5748]], "relaxed_in": "r²SCAN+U (U = 2.5 eV on Fe)", "starting_structure": "a measured one from the Crystallography Open Database"}, "values": {"is_altermagnet": false, "largest_spin_moment_within_a_sphere_μB": 4.03}, "measured": ["Measured on K2FeF5 (Pna21): ordered moment 3 μB (for Fe, extrapolated to 0 K).", "Measured on K2FeF5 (Pna21): ordered moment 3 μB (for Fe, neutron diffraction)."], "ground_state": {"method": "r²SCAN+U", "program": "dft", "energy_above_hull_meV_per_atom": 0, "magnetic_order": "antiferromagnetic"}, "notes_on_the_results": {"notes": ["In the calculated order, spins are opposed in all of the Fe–Fe pairs at 4.03 Å and in all at 4.62 Å. The real crystal's pattern can be another.", "It isn't an altermagnet, since an inversion takes one spin's atoms to the other's, which makes the two spins' bands the same at every k-point. None of the orders that were searched is one."]}}